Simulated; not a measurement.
{"molecule": "Ir(CO)(N2)", "what": "How carbonyl(dinitrogen)iridium ionises, takes up an electron and breaks into ions, in the gas", "formula": "CIrN2O", "ligands": {"CO": "carbonyl", "N2": "dinitrogen"}, "about": "Each species is calculated as one molecule in vacuum, in its lowest form found. Molecules are chosen to fill series, and some have never been made.", "series": ["The ions of M(CO)(N2), in the gas", "The ions of Ir(CO)L (L neutral), in the gas", "Ions by the loss of CO from M(CO)(N2), in the gas", "Ions by the loss of CO from Ir(CO)L (L neutral), in the gas", "Ions by the loss of N2 from M(CO)(N2), in the gas", "Ions by the loss of L from Ir(CO)L (L neutral), in the gas"], "method": {"program": "PySCF 2.15.1, with density fitting. Our own code converges most of its orbitals, by direct minimisation, moves the atoms, and does some of its sums in a faster order.", "structures": "Relaxed in ωB97X-D3(BJ) and def2-TZVP (def2-SVP on C and H past 12 atoms), with core potentials beyond Kr, and with diffuse s and p functions for an anion. Differences of its forces gave the harmonic vibrations. Hirshfeld's charges and spins rest on spherical, spin-restricted Hartree–Fock atoms in their ground configurations, with fractional fillings.", "search": "A neutral's shapes, conformers and spins were searched with the learned potential OrbMol-v2, and then with DFT. Each ion was relaxed in its likely spins, first in def2-SVP, from the neutral's structure, from forms that the potential proposed and, with up to 8 atoms, from stretched and bent ones. It's the lowest form that any start reached, even if its bonds changed. Other isomers weren't searched for, and may lie lower.", "energies": "Differences of single points on those structures, with all electrons and scalar relativity (X2C), in x2c-TZVPPall with diffuse s, p and d functions (on H, x2c-TZVPall with a diffuse s). Each electronic state is the lowest found in ωB97X-D3(BJ), and the other methods start from it. Open shells are unrestricted, and so is a singlet where that was found to lower it. The main method is ωB97M-V, whose VV10 term is added after convergence, and B2GP-PLYP is a double hybrid. Each species has the spin that is lowest in ωB97M-V, unless all three other functionals put another lower. PBE0, and r²SCAN more so, tend to spread a hole or an extra electron too widely, which makes such ions too stable. An anion counts only if it holds its electron, in ωB97M-V and at its own structure, since the energy of one that doesn't depends on the basis.", "CCSD(T)": "On BHandHLYP's determinant of the same state, in x2c-QZVPPall with diffuse s to f functions (on H, x2c-TZVPPall with diffuse s and p). The empty orbitals are cut to the natural ones with fillings over about 10⁻⁴, and MP2 adds the rest. The valence is correlated, with the outer core of groups 1 to 12 and the filled d shell of groups 13 and 14. It isn't extrapolated to a complete basis.", "shared_terms": "Every method's value includes the same spin–orbit shift, from two-component X2C with Boettger's screening, in a split-valence basis, with 30% exact and 70% non-collinear Slater exchange, whose spin part is scaled where a transition metal's spin would otherwise change. In tests that scaling itself lowered a state by up to 0.14 eV (2% of an ionisation energy), and which states had it isn't recorded. The shift can also miss much of a degenerate level's lowering, which matters most in small radicals of heavy metals. Adiabatic values and thresholds are for 0 K, with the same unscaled zero-point energies. Vertical ones have none. An affinity is positive where the anion lies below the neutral.", "neutrals_whose_search_was_refined_in_PBE0-D3(BJ)_in_dft": ["CO", "N2"]}, "checks_against_measurements": ["On 24 measured vertical ionisation energies of transition metals' compounds (d⁰ and d¹⁰ halides and oxides, metallocenes and two carbonyls), ωB97M-V is off by a mean of 0.22 eV (2.3%), which passes the limit of 5% that was set beforehand, as do its trends. It had no case like this one, so this counts as unchecked.", "On 23 measured adiabatic ionisation energies of transition metals' compounds (small oxides, carbonyls, Cp compounds and three monofluorides), ωB97M-V is off by a mean of 0.22 eV (2.9%), which passes the limit of 5% that was set beforehand, as do its trends. It had no case like this one, so this counts as unchecked.", "On 36 measured adiabatic electron affinities of transition metals' compounds (mostly oxides and carbonyls, with only two halides), ωB97M-V is off by a mean of 0.20 eV (9.8%), which passes the limit of 12% that was set beforehand, as do its trends. It had no case like this one, so this counts as unchecked.", "On 14 measured vertical detachment energies (two thirds of them of metal halides' closed-shell anions), ωB97M-V is off by a mean of 0.13 eV (2.7%), but that is too few to judge. It gave no value for 1 more. Its mean signed error is -2.0%, and its largest is 0.22 eV. Its differences between related molecules are 17% off, and 5 of the 5 that are clearly not zero have the right sign. The other methods' mean errors are PBE0-D3(BJ) 11.1% on 14, r²SCAN-D4 15.0% on 14, B2GP-PLYP-D3(BJ) 5.4% on 14, CCSD(T) 1.2% on 14.", "On 16 measured thresholds of dissociative ionisation (of halomethanes, three hydrides and three carbonyls), ωB97M-V is off by a mean of 0.25 eV (2.1%), which passes the limit of 3% that was set beforehand, as do its trends. It had no case like this one, so this counts as unchecked.", "Vertical affinities and the other thresholds have no check of their own."], "check_of_the_search": "120 of these molecules, of up to 25 atoms, were drawn at random and calculated again from other starts, with twice the search. Of 63 main-group ones, 59 kept their ionisation energies and adiabatic affinity within 0.05 eV (about 0.5% of an ionisation energy), and in 1 a value changed by over 0.2 eV or only one search found the ion. Of 57 with a transition metal, 54 kept their ionisation energies and adiabatic affinity within 0.05 eV (about 0.5% of an ionisation energy), and in none a value changed by over 0.2 eV or only one search found the ion.", "check_in_a_second_code": "Psi4 1.11 repeated ωB97M-V's single points for 56 small molecules drawn at random, from its own first guess and with no search for the electronic state. Of 99 adiabatic ionisation energies and affinities, 88 agree within 0.02 eV (about 0.2% of an ionisation energy, or 1% of an affinity), and 9 differ by over 0.1 eV. In 8 of those Psi4's total energies are the higher, as they would be if it stopped in a higher state. The median difference is 0.3 meV. ", "doubts": ["Some of these results are doubtful; see the notes after them."], "ionisation": {"vertical_ionisation_energy": {"eV": {"ωB97M-V": 8.22, "PBE0-D3(BJ)": 8.34, "r²SCAN-D4": 8.49, "B2GP-PLYP-D3(BJ)": 8.5, "CCSD(T)": 8.4}, "agreement": "They agree on its sign, and span 0.28 eV (3% of ωB97M-V's).", "of_which_eV": {"spin–orbit": -0.03}}, "adiabatic_ionisation_energy": {"eV": {"ωB97M-V": 8.13, "PBE0-D3(BJ)": 8.32, "r²SCAN-D4": 8.52, "B2GP-PLYP-D3(BJ)": 8.49, "CCSD(T)": 8.36}, "agreement": "They agree on its sign, and span 0.39 eV (5% of ωB97M-V's).", "of_which_eV": {"zero-point": 0.0, "spin–orbit": -0.03}}, "the_ion's_relaxation_from_the_neutral's_structure_in_ωB97M-V_eV": -0.1, "the_orbital_that_is_emptied_in_ωB97M-V": {"percent_on": {"Ir 5d": 48, "Ir 6s": 48}, "rms_radius_Å": 1.5, "without_that_electron_it_is_a": "triplet"}}, "attachment": {"vertical_electron_affinity": {"eV": {"ωB97M-V": 0.81, "PBE0-D3(BJ)": 1.18, "r²SCAN-D4": 1.33, "B2GP-PLYP-D3(BJ)": 1.45, "CCSD(T)": 1.31}, "agreement": "They agree on its sign, and span 0.64 eV (79% of ωB97M-V's).", "of_which_eV": {"spin–orbit": -0.37}}, "adiabatic_electron_affinity": {"eV": {"ωB97M-V": 1.07, "PBE0-D3(BJ)": 1.57, "r²SCAN-D4": 1.83, "B2GP-PLYP-D3(BJ)": 1.89, "CCSD(T)": 1.64}, "agreement": "They agree on its sign, and span 0.82 eV (77% of ωB97M-V's).", "of_which_eV": {"zero-point": 0.01, "spin–orbit": -0.3}}, "anion's_vertical_detachment_energy": {"eV": {"ωB97M-V": 1.59, "PBE0-D3(BJ)": 1.93, "r²SCAN-D4": 2.1, "B2GP-PLYP-D3(BJ)": 2.29, "CCSD(T)": 2.1}, "agreement": "They agree on its sign, and span 0.70 eV (44% of ωB97M-V's).", "of_which_eV": {"spin–orbit": -0.32}}, "the_ion's_relaxation_from_the_neutral's_structure_in_ωB97M-V_eV": -0.18, "the_extra_electron's_orbital_in_the_relaxed_anion_in_ωB97M-V": {"percent_on": {"Ir 5d": 90, "Ir 6s": 4}, "rms_radius_Å": 1.3, "without_that_electron_it_is_a": "doublet"}}, "breaking": {"a_threshold_is": "The least energy that an electron has to bring, for two parts at rest in their lowest forms. An ion can appear later than that, since no barrier or rate of breaking is calculated, and attachment happens only at the molecule's resonances, which aren't calculated either. A negative threshold means that the step gives out energy. To break a bond into neutrals or an ion pair, an electron usually has to excite the molecule first, which can take several eV more than the energy given. Only the breaks that are listed were calculated, and another, such as one within a ligand or the loss of H2 or HX, may need less.", "breaks": [{"parts": [{"species": "Ir(N2)", "name": "(dinitrogen)iridium", "spins": {"Ir(N2)": "doublet", "Ir(N2)⁺": "triplet", "Ir(N2)⁻": "singlet"}, "in_ωB97M-V_eV": {"adiabatic ionisation energy": 8.02, "adiabatic electron affinity": 0.75}}, {"species": "CO", "name": "carbon monoxide", "spins": {"CO": "singlet", "CO⁺": "doublet"}, "in_ωB97M-V_eV": {"adiabatic ionisation energy": 14.21}, "notes": ["No form of CO⁻ was found that holds its electron and lies less than 1 eV above CO, in ωB97X-D3(BJ) and without zero-point energy."]}], "thresholds": [{"bond dissociation energy at 0 K": "Ir(CO)(N2) → Ir(N2) + CO", "eV": {"ωB97M-V": 2.74, "PBE0-D3(BJ)": 3.0, "r²SCAN-D4": 3.12, "B2GP-PLYP-D3(BJ)": 3.01, "CCSD(T)": 2.82}, "agreement": "They agree on its sign, and span 0.38 eV (14% of ωB97M-V's).", "of_which_eV": {"zero-point": -0.08, "spin–orbit": -0.04}}, {"dissociative ionisation": "e⁻ + Ir(CO)(N2) → Ir(N2)⁺ + CO + 2 e⁻", "eV": {"ωB97M-V": 10.76, "PBE0-D3(BJ)": 11.28, "r²SCAN-D4": 11.66, "B2GP-PLYP-D3(BJ)": 11.39, "CCSD(T)": 11.12}, "agreement": "They agree on its sign, and span 0.90 eV (8% of ωB97M-V's).", "of_which_eV": {"zero-point": -0.09, "spin–orbit": -0.07}, "dissociation_energy_of_Ir(CO)(N2)⁺_into_these_in_ωB97M-V_eV": 2.63}, {"dissociative ionisation": "e⁻ + Ir(CO)(N2) → Ir(N2) + CO⁺ + 2 e⁻", "eV": {"ωB97M-V": 16.95, "PBE0-D3(BJ)": 16.97, "r²SCAN-D4": 16.95, "B2GP-PLYP-D3(BJ)": 17.04, "CCSD(T)": 16.82}, "agreement": "They agree on its sign, and span 0.22 eV (1% of ωB97M-V's).", "of_which_eV": {"zero-point": -0.08, "spin–orbit": -0.04}, "dissociation_energy_of_Ir(CO)(N2)⁺_into_these_in_ωB97M-V_eV": 8.82}, {"dissociative attachment": "e⁻ + Ir(CO)(N2) → Ir(N2)⁻ + CO", "eV": {"ωB97M-V": 1.99, "PBE0-D3(BJ)": 1.83, "r²SCAN-D4": 1.77, "B2GP-PLYP-D3(BJ)": 1.55, "CCSD(T)": 1.44}, "agreement": "They agree on its sign, and span 0.55 eV (28% of ωB97M-V's).", "of_which_eV": {"zero-point": -0.09, "spin–orbit": 0.27}, "dissociation_energy_of_Ir(CO)(N2)⁻_into_these_in_ωB97M-V_eV": 3.06}, {"ion pair": "e⁻ + Ir(CO)(N2) → Ir(N2)⁻ + CO⁺ + e⁻", "eV": {"ωB97M-V": 16.21, "PBE0-D3(BJ)": 15.81, "r²SCAN-D4": 15.6, "B2GP-PLYP-D3(BJ)": 15.58, "CCSD(T)": 15.44}, "agreement": "They agree on its sign, and span 0.77 eV (5% of ωB97M-V's).", "of_which_eV": {"zero-point": -0.08, "spin–orbit": 0.27}}]}, {"parts": [{"species": "Ir(CO)", "name": "carbonyliridium", "spins": {"Ir(CO)": "doublet", "Ir(CO)⁺": "triplet", "Ir(CO)⁻": "singlet"}, "in_ωB97M-V_eV": {"adiabatic ionisation energy": 8.41, "adiabatic electron affinity": 0.89}}, {"species": "N2", "name": "nitrogen", "spins": {"N2": "singlet", "N2⁺": "doublet"}, "in_ωB97M-V_eV": {"adiabatic ionisation energy": 15.95}, "notes": ["No form of N2⁻ was found that holds its electron and lies less than 1 eV above N2, in ωB97X-D3(BJ) and without zero-point energy."]}], "thresholds": [{"bond dissociation energy at 0 K": "Ir(CO)(N2) → Ir(CO) + N2", "eV": {"ωB97M-V": 1.07, "PBE0-D3(BJ)": 1.22, "r²SCAN-D4": 1.3, "B2GP-PLYP-D3(BJ)": 1.18, "CCSD(T)": 1.04}, "agreement": "They agree on its sign, and span 0.26 eV (24% of ωB97M-V's).", "of_which_eV": {"zero-point": -0.07, "spin–orbit": 0.01}}, {"dissociative ionisation": "e⁻ + Ir(CO)(N2) → Ir(CO)⁺ + N2 + 2 e⁻", "eV": {"ωB97M-V": 9.48, "PBE0-D3(BJ)": 9.79, "r²SCAN-D4": 10.03, "B2GP-PLYP-D3(BJ)": 9.93, "CCSD(T)": 9.72}, "agreement": "They agree on its sign, and span 0.55 eV (6% of ωB97M-V's).", "of_which_eV": {"zero-point": -0.07, "spin–orbit": -0.02}, "dissociation_energy_of_Ir(CO)(N2)⁺_into_these_in_ωB97M-V_eV": 1.35}, {"dissociative ionisation": "e⁻ + Ir(CO)(N2) → Ir(CO) + N2⁺ + 2 e⁻", "eV": {"ωB97M-V": 17.02, "PBE0-D3(BJ)": 16.95, "r²SCAN-D4": 16.86, "B2GP-PLYP-D3(BJ)": 16.74, "CCSD(T)": 16.58}, "agreement": "They agree on its sign, and span 0.44 eV (3% of ωB97M-V's).", "of_which_eV": {"zero-point": -0.08, "spin–orbit": 0.01}, "dissociation_energy_of_Ir(CO)(N2)⁺_into_these_in_ωB97M-V_eV": 8.89}, {"dissociative attachment": "e⁻ + Ir(CO)(N2) → Ir(CO)⁻ + N2", "eV": {"ωB97M-V": 0.18, "PBE0-D3(BJ)": 0.03, "r²SCAN-D4": 0.02, "B2GP-PLYP-D3(BJ)": -0.3, "CCSD(T)": -0.4}, "agreement": "They disagree on its sign, and span 0.58 eV (322% of ωB97M-V's).", "of_which_eV": {"zero-point": -0.07, "spin–orbit": 0.36}, "dissociation_energy_of_Ir(CO)(N2)⁻_into_these_in_ωB97M-V_eV": 1.24}, {"ion pair": "e⁻ + Ir(CO)(N2) → Ir(CO)⁻ + N2⁺ + e⁻", "eV": {"ωB97M-V": 16.13, "PBE0-D3(BJ)": 15.76, "r²SCAN-D4": 15.58, "B2GP-PLYP-D3(BJ)": 15.26, "CCSD(T)": 15.14}, "agreement": "They agree on its sign, and span 0.99 eV (6% of ωB97M-V's).", "of_which_eV": {"zero-point": -0.08, "spin–orbit": 0.36}}]}], "notes": ["In ωB97M-V the lowest dissociative ionisation here is e⁻ + Ir(CO)(N2) → Ir(CO)⁺ + N2 + 2 e⁻, at 9.48 eV. It's the lowest in the other methods too.", "In ωB97M-V the lowest dissociative attachment here is e⁻ + Ir(CO)(N2) → Ir(CO)⁻ + N2, at 0.18 eV. It's the lowest in the other methods too."]}, "structures": [{"species": "Ir(CO)(N2)", "spin": "doublet", "⟨S²⟩_in_ωB97M-V": 0.75, "starts_relaxed": {"by the learned potential": 16, "by DFT": 5}, "in_ωB97X-D3(BJ)": {"parts": [{"part": "Ir", "count": 1, "Hirshfeld_charge_e": -0.07, "Hirshfeld_spin": 1.02}, {"part": "CO", "count": 1, "distances_Å": {"Ir–C": 1.853}, "Hirshfeld_charge_e": -0.03, "Hirshfeld_spin": -0.02}, {"part": "N2", "count": 1, "distances_Å": {"Ir–N": 2.018}, "Hirshfeld_charge_e": 0.1, "Hirshfeld_spin": 0.0}], "angles_degrees": {"C–Ir–N": [180]}, "zero_point_energy_eV": 0.447, "harmonic_wavenumbers_cm⁻¹": "70 71 303 303 332 506 506 530 2147 2438", "atoms_Å": "Ir 0.000 0.000 0.000; C -1.044 -1.477 -0.400; O -1.687 -2.387 -0.647; N 1.138 1.610 0.431; N 1.755 2.483 0.665"}}, {"species": "Ir(CO)(N2)⁺", "spin": "triplet", "⟨S²⟩_in_ωB97M-V": 2.0, "spins_relaxed": ["singlet", "triplet"], "electronic_energies_of_other_low_spins_over_this_one_eV": {"singlet": {"ωB97M-V": 0.22, "PBE0-D3(BJ)": 0.23, "r²SCAN-D4": 0.23, "B2GP-PLYP-D3(BJ)": 0.25, "note": "This is a mixture of spins (⟨S²⟩ is 0.97 in ωB97M-V), so the pure singlet's gap may differ much. It's probably about twice as large."}}, "starts_relaxed": {"by the learned potential": 32, "by DFT": 10}, "in_ωB97X-D3(BJ)": {"parts": [{"part": "Ir", "count": 1, "Hirshfeld_charge_e": 0.55, "Hirshfeld_spin": 1.96}, {"part": "CO", "count": 1, "distances_Å": {"Ir–C": 1.924}, "Hirshfeld_charge_e": 0.21, "Hirshfeld_spin": 0.03}, {"part": "N2", "count": 1, "distances_Å": {"Ir–N": 2.082}, "Hirshfeld_charge_e": 0.24, "Hirshfeld_spin": 0.02}], "angles_degrees": {"C–Ir–N": [180]}, "zero_point_energy_eV": 0.451, "harmonic_wavenumbers_cm⁻¹": "82 83 293 294 309 451 490 491 2285 2495", "atoms_Å": "Ir 0.000 0.000 0.000; C -1.083 -1.539 -0.398; O -1.714 -2.437 -0.631; N 1.173 1.666 0.427; N 1.787 2.539 0.649"}}, {"species": "Ir(CO)(N2)⁻", "spin": "singlet", "spins_relaxed": ["singlet", "triplet"], "starts_relaxed": {"by the learned potential": 18, "by DFT": 9}, "in_ωB97X-D3(BJ)": {"parts": [{"part": "Ir", "count": 1, "Hirshfeld_charge_e": -0.44}, {"part": "CO", "count": 1, "distances_Å": {"Ir–C": 1.809}, "Hirshfeld_charge_e": -0.35}, {"part": "N2", "count": 1, "distances_Å": {"Ir–N": 1.906}, "Hirshfeld_charge_e": -0.22}], "angles_degrees": {"C–Ir–N": [146]}, "zero_point_energy_eV": 0.434, "harmonic_wavenumbers_cm⁻¹": "68 332 359 445 488 526 611 1940 2230", "atoms_Å": "Ir 0.000 0.000 0.000; C -1.400 -1.112 -0.272; O -2.435 -1.649 -0.394; N 0.540 1.767 0.469; N 0.672 2.838 0.757"}}], "notes_on_the_results": {"doubts": ["ωB97M-V is 0.99 eV from CCSD(T) for e⁻ + Ir(CO)(N2) → Ir(CO)⁻ + N2⁺ + e⁻ (and over 0.35 eV for the vertical electron affinity, the anion's vertical detachment energy, the adiabatic electron affinity and 5 more thresholds), so the main value is unsure.", "The spin–orbit shift, which is only rough for a transition metal's ions, is 0.37 eV for the vertical electron affinity (and over 0.3 eV for the adiabatic electron affinity, the anion's vertical detachment energy and 2 thresholds).", "The triplet of Ir(N2)⁻ lies too close to its singlet to be sure of its spin."]}, "run_times": ["search over shapes, conformers and spins, with the learned potential OrbMol-v2, 3 runs (3 to 5 atoms): 11 to 24 s each on 4 vCPUs (AMD EPYC, Intel Xeon).", "ωB97X-D3(BJ) relaxations of a neutral species, with its vibrations, and its single points in four functionals and with spin–orbit coupling, and its ions at that structure, its Hartree–Fock orbitals and its dipole in small fields, in PySCF, 5 runs (2 to 5 atoms): 21 to 664 s each on 4 vCPUs (AMD EPYC, Intel Xeon).", "CCSD(T) in a quadruple-zeta basis, in PySCF, 6 runs (5 atoms): 194 to 905 s each on 16 vCPUs (AMD EPYC, Intel Xeon).", "search over the ions' shapes, conformers and spins, with the learned potential OrbMol-v2, 3 runs (3 to 5 atoms): 16 to 32 s each on 4 vCPUs (AMD EPYC).", "ωB97X-D3(BJ) relaxations of a cation, with its vibrations, and its single points in four functionals and with spin–orbit coupling, in PySCF, 5 runs (2 to 5 atoms): 26 to 896 s each on 4 vCPUs (AMD EPYC).", "ωB97X-D3(BJ) relaxations of an anion, with its vibrations, and its single points in four functionals and with spin–orbit coupling, in PySCF, 3 runs (3 to 5 atoms): 422 to 945 s each on 4 vCPUs (AMD EPYC, Intel Xeon).", "CCSD(T) in a quadruple-zeta basis, in PySCF, 12 runs (3 atoms): 80 to 196 s each on 8 vCPUs (AMD EPYC, Intel Xeon).", "CCSD(T) in a quadruple-zeta basis, in PySCF, 4 runs (2 atoms): 7 to 13 s each on 4 vCPUs (AMD EPYC).", "ωB97X-D3(BJ) relaxations of an anion, in PySCF, 2 runs (2 atoms): 14 s each on 4 vCPUs (AMD EPYC)."]}